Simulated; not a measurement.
{"formula": "K3LiCd2H8", "space_group": "P-3m1", "property": "Bader charges", "method": {"name": "r²SCAN, with Bader's analysis of the density", "program": "our DFT code", "known_error": "In our tests on over 100 crystals, our DFT code's and VASP's mean charges of an element differed by 0.01 e in the median, and by about 0.3 e at most, in perchlorates, where our DFT code's match a calculation with all the electrons."}, "notes": ["Sites are numbered by element in the order of the structure's list, and are given only where an element's atoms differ by 0.05 e or more.", "A Bader charge is not an oxidation state: in a salt it's usually smaller, and in an alloy it also counts how the atoms share the space.", "Our own script averages the atoms' charges, and gives any maximum of the density on a bond between two like atoms of a non-metal or metalloid to those atoms.", "The remaining notes are on the crystal's structure and ground state.", "The gap in r²SCAN is typically 20 to 30% too narrow, by our tests."], "values": {"mean_charges_e": {"K": 0.82, "Li": 0.89, "Cd": 0.53, "H": -0.55}, "charges_of_unlike_sites_e": {"H1": -0.48, "H2": -0.57}, "mean_basin_volumes_Å3": {"K": 21.5, "Li": 4.1, "Cd": 24.2, "H": 13.3}}, "structure": {"cell": {"a": 5.818, "c": 7.608}, "sites": [["K", "1a", 0, 0, 0], ["K", "2d", "1/3", "2/3", 0.3405], ["Li", "1b", 0, 0, 0.5], ["Cd", "2d", "1/3", "2/3", 0.7725], ["H", "2d", "1/3", "2/3", 0.0043], ["H", "6i", 0.1661, 0.8339, 0.6693]], "relaxed_in": "r²SCAN", "starting_structure": "a calculated one from the Alexandria database"}, "ground_state": {"method": "r²SCAN", "program": "our DFT code", "energy_above_hull_meV_per_atom": 19, "magnetic_order": "none"}, "run_times": {"this_property": ["Our DFT code, r²SCAN single point with Bader charges (14 atoms, 240 k-points): 16 s on 4 vCPUs (Intel Xeon)."]}}